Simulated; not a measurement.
{"material": "amorphous As₃₀Si₁₄Ge₅Se₅₁", "family": "selector and phase-change alloys", "design": {"base": "Se", "second": "Si", "second_percent": 14, "third": "As", "third_percent": 30, "fourth": "Ge", "fourth_percent": 5}, "nominal_atomic_percent": {"As": 30.0, "Ge": 5.0, "Se": 51.0, "Si": 14.0}, "method": "One cell of this glass, which learned potentials quenched from the melt and DFT then relaxed. One cell's values scatter about the glass's. The melts were cooled under a load, which was chosen to bring six trial glasses near their measured densities. So fast a quench leaves more disorder than a real glass has, and the composition may really crystallise or unmix. VASP then calculated the cells in r²SCAN+rVV10 at one k-point, without spin. A cell counts as relaxed if no force is over 0.15 eV/Å. A learned potential proposes how the ions follow a strain or a field, and directions in which it slides are pinned. That can leave one cell's modulus a fifth too high. The moduli are Voigt's averages, an upper bound. Neighbours are counted within 0.4 Å of the sum of their covalent radii but not across four-membered rings, and their means are over the atoms. The mean bond length averages each kind of bond's median. The formation energy is from the elements' crystals and molecules, whose runs had their own cutoff and k-meshes, with no correction. The electrons' responses are plain r²SCAN's. The spectrum is of independent electrons on a finer mesh, with the empty bands raised by HSE06's shift. Tauc's line is fitted where α is 100,000 to 400,000 per cm. The index is at 1550 nm, from that spectrum alone. The index leaves out the defects' absorption, below the Tauc gap or under 0.25 eV in r²SCAN. A nearly gapless cell's index can be a fifth from the others'.", "check_against_measurements": {"summary": "Against measurements on chalcogenide films and glasses, this method's mean error, and its root-mean-square error in a change, were: density 3% low and 4% (32 cases, and 1 with no value); Young's modulus 14% low and 20% (32 cases); index 7% high and 11% (18 cases); dielectric constant κ 4% high and 24% (8 cases, and 2 with no value); Tauc gap 22% low and 29% (27 cases). Over amorphous materials of all sorts, they were 1% high and 2% for 50 bond lengths, and 1% high and 13% for 53 coordination numbers. Between like materials the Tauc gap did no better than predicting no change. There were too few cases to judge dielectric constant κ. No formation energy or thermal conductivity was compared.", "properties": {"density": {"bar": "met", "least_change_taken_as_resolved": "10%"}, "Young's modulus": {"bar": "missed, with an error in a change of 20%, against a bar of 13% and 44% for predicting no change", "least_change_taken_as_resolved": "22%"}, "refractive index": {"bar": "missed, with an error in a change of 11%, against a bar of 3.5% and 22% for predicting no change", "least_change_taken_as_resolved": "13%"}, "mean bond length": {"bar": "missed, with an error in a change of 2.7% among films, against a bar of 2% and 22% for predicting no change", "least_change_taken_as_resolved": "4%"}, "mean coordination number": {"bar": "missed, with an error in a change of 13% (15% among films), against a bar of 10% and 69% for predicting no change", "least_change_taken_as_resolved": "17%"}}, "failed": {"Tauc gap, between like materials": "an error in a change of 29%, against a bar of 9% and 24% for predicting no change"}}, "atoms_in_the_cell": {"As": 30, "Ge": 5, "Se": 51, "Si": 14}, "density_g_per_cm3": 4.102, "youngs_modulus_gpa": 19.905, "mean_coordination": 2.68, "mean_bond_length_angstrom": 2.384, "formation_energy_ev_per_atom": -0.169, "bulk_modulus_gpa": 14.826, "shear_modulus_gpa": 7.798, "failures": [], "structure_from_the_learned_potential": {"cubic_cell_side_angstrom": 14.156, "positions_angstrom": {"As": [[12.862, 11.848, 2.881], [0.379, 8.274, 0.519], [12.385, 0.184, 5.732], [0.664, 8.795, 2.987], [1.982, 14.071, 5.762], [1.752, 7.13, 4.467], [4.813, 9.042, 5.11], [12.877, 5.118, 3.588], [7.297, 9.381, 8.323], [6.761, 13.055, 9.153], [5.605, 5.586, 0.521], [7.758, 6.674, 14.097], [2.867, 9.627, 10.415], [11.141, 12.663, 4.423], [12.955, 7.691, 4.091], [7.879, 14.036, 14.02], [3.422, 13.951, 7.814], [0.194, 10.93, 4.605], [11.615, 1.788, 2.455], [4.182, 7.422, 1.355], [0.165, 13.751, 2.348], [6.592, 4.495, 2.551], [11.037, 3.325, 5.452], [4.652, 6.988, 3.723], [13.564, 1.351, 3.935], [12.522, 9.784, 5.798], [7.951, 6.901, 5.623], [7.108, 6.79, 3.285], [8.404, 11.918, 10.628], [8.49, 13.408, 7.376]], "Ge": [[2.084, 1.208, 12.049], [2.348, 4.886, 13.398], [7.794, 10.444, 13.901], [3.505, 2.665, 5.573], [3.837, 5.089, 8.233]], "Se": [[8.764, 4.003, 1.481], [7.794, 1.995, 9.921], [13.463, 10.311, 13.839], [2.34, 5.8, 1.469], [6.851, 12.303, 12.559], [4.074, 13.436, 0.974], [4.996, 1.049, 6.501], [12.76, 4.989, 1.203], [1.67, 11.618, 9.731], [6.559, 1.798, 13.414], [12.35, 4.536, 7.117], [10.491, 8.073, 7.624], [1.614, 5.871, 8.62], [0.936, 13.474, 12.919], [14.154, 12.892, 6.578], [0.845, 8.48, 11.089], [12.836, 0.628, 0.734], [12.457, 6.441, 9.951], [8.686, 9.086, 4.782], [1.482, 2.821, 6.848], [3.723, 6.142, 11.892], [8.839, 2.707, 6.313], [2.84, 2.61, 13.82], [0.79, 1.865, 10.158], [6.877, 8.578, 12.783], [10.223, 13.358, 11.148], [10.097, 11.576, 7.68], [0.339, 5.097, 12.187], [13.846, 9.323, 7.755], [5.561, 11.046, 8.675], [4.016, 0.011, 11.328], [7.358, 12.263, 5.599], [8.979, 5.234, 8.938], [11.256, 2.191, 9.315], [11.483, 10.156, 10.636], [3.476, 10.584, 12.58], [10.538, 5.239, 4.116], [9.976, 0.189, 3.191], [10.305, 2.437, 12.898], [2.633, 8.641, 6.068], [5.372, 6.817, 8.756], [3.136, 2.183, 3.257], [11.146, 8.205, 2.504], [10.136, 10.834, 14.105], [6.935, 11.018, 1.908], [11.215, 7.288, 13.09], [7.843, 5.147, 12.192], [3.236, 12.526, 4.362], [4.446, 4.803, 5.948], [4.248, 3.144, 9.547], [6.405, 0.374, 3.303]], "Si": [[11.557, 9.511, 12.845], [6.307, 13.203, 1.461], [12.168, 8.541, 9.132], [1.69, 6.384, 10.845], [2.545, 12.435, 11.667], [9.289, 3.028, 8.516], [4.13, 0.089, 3.126], [8.39, 10.496, 6.552], [12.402, 7.228, 0.884], [2.523, 1.885, 8.678], [10.999, 5.952, 8.268], [6.112, 7.92, 6.842], [9.791, 1.427, 10.896], [8.28, 3.333, 13.508]]}}, "structure_relaxed_by_dft": {"cubic_cell_side_angstrom": 14.173, "positions_angstrom": {"As": [[12.686, 11.689, 2.729], [0.274, 8.237, 0.598], [12.468, 0.066, 5.75], [0.32, 8.524, 3.194], [1.975, 0.021, 5.821], [1.65, 7.082, 4.675], [4.801, 8.986, 5.125], [12.781, 5.074, 3.475], [7.404, 9.389, 8.384], [6.794, 13.201, 9.195], [5.555, 5.571, 0.609], [7.667, 6.698, 14.052], [3.011, 9.577, 10.616], [11.262, 12.418, 4.579], [12.483, 7.548, 4.19], [7.886, 13.981, 13.991], [3.498, 14.058, 7.798], [0.153, 10.76, 4.356], [11.622, 1.657, 2.582], [4.093, 7.416, 1.405], [0.054, 13.551, 2.219], [6.66, 4.635, 2.641], [11.004, 3.27, 5.426], [4.595, 6.891, 3.777], [13.662, 1.125, 3.91], [12.475, 10.052, 5.742], [8.026, 7.009, 5.595], [7.07, 7.0, 3.273], [8.51, 11.991, 10.519], [8.372, 13.581, 7.266]], "Ge": [[2.098, 1.268, 12.033], [2.305, 4.903, 13.448], [7.71, 10.415, 13.805], [3.722, 2.752, 5.593], [4.006, 5.147, 8.312]], "Se": [[8.762, 4.078, 1.42], [7.828, 2.031, 9.968], [13.399, 10.236, 13.793], [2.228, 5.807, 1.502], [6.836, 12.288, 12.466], [4.064, 13.514, 0.984], [5.151, 1.073, 6.521], [12.667, 4.863, 1.085], [1.915, 11.545, 9.734], [6.582, 1.742, 13.391], [12.383, 4.477, 7.068], [10.594, 8.055, 7.529], [1.768, 5.928, 8.62], [0.894, 13.536, 12.815], [0.147, 13.103, 6.868], [0.933, 8.488, 11.161], [12.763, 0.594, 0.71], [12.676, 6.542, 9.826], [8.831, 9.211, 4.84], [1.683, 2.993, 6.828], [3.748, 6.101, 11.954], [8.799, 2.772, 6.366], [2.747, 2.62, 13.884], [0.883, 1.959, 10.103], [6.713, 8.558, 12.726], [10.191, 13.421, 11.424], [10.017, 11.815, 7.748], [0.334, 5.109, 12.172], [13.82, 9.682, 7.775], [5.686, 11.085, 8.845], [4.043, 0.071, 11.344], [7.226, 12.233, 5.641], [9.152, 5.255, 9.032], [11.277, 2.069, 9.28], [11.456, 10.158, 10.596], [3.455, 10.688, 12.758], [10.418, 5.112, 4.068], [10.035, 0.041, 3.357], [10.329, 2.563, 12.882], [2.57, 8.719, 6.08], [5.517, 6.899, 8.826], [3.288, 2.27, 3.3], [10.983, 8.068, 2.344], [10.061, 10.713, 14.074], [6.834, 10.958, 1.797], [11.189, 7.213, 12.961], [7.668, 5.127, 12.177], [3.201, 12.63, 4.361], [4.761, 4.83, 6.074], [4.394, 3.176, 9.597], [6.473, 0.309, 3.279]], "Si": [[11.504, 9.44, 12.779], [6.291, 13.178, 1.42], [12.249, 8.64, 9.023], [1.742, 6.379, 10.863], [2.585, 12.489, 11.69], [9.347, 3.048, 8.546], [4.182, 0.121, 3.154], [8.394, 10.566, 6.611], [12.328, 7.103, 0.782], [2.653, 1.988, 8.662], [11.139, 5.962, 8.244], [6.182, 7.983, 6.86], [9.823, 1.444, 10.93], [8.247, 3.344, 13.494]]}}, "run_times": ["melt and quench on a learned NEP in LAMMPS, and an anneal on PET-MAD-S 1.6, 6 runs (100 atoms): 694 to 1,333 s each on 4 vCPUs (AMD EPYC, Intel Xeon).", "r²SCAN+rVV10 relaxation in VASP, 6 runs (100 atoms): 571 to 1,698 s each on 16 vCPUs (AMD EPYC).", "r²SCAN response to a field in VASP, 4 runs (100 atoms): 1,388 to 2,291 s each on 16 vCPUs (AMD EPYC, Intel Xeon).", "r²SCAN+rVV10 force constants in VASP, 4 runs (100 atoms): 496 to 1,439 s each on 16 vCPUs (AMD EPYC, Intel Xeon).", "r²SCAN+rVV10 elastic constants in VASP, 5 runs (100 atoms): 811 to 2,071 s each on 16 vCPUs (AMD EPYC, Intel Xeon).", "HSE06 levels in VASP, 4 runs (100 atoms): 172 to 275 s each on 16 vCPUs (AMD EPYC, Intel Xeon).", "r²SCAN optical spectrum in VASP, 4 runs (100 atoms): 398 to 1,081 s each on 16 vCPUs (AMD EPYC).", "r²SCAN+rVV10 elastic constants in VASP, with no result: 959 s on 16 vCPUs (AMD EPYC)."]}